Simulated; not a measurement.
{"formula": "CoSc2IrO8", "space_group": "Cmmm", "property": "orbital make-up of the electronic states", "method": {"name": "r²SCAN+U (U = 2.3 eV on Co), with Löwdin's projections of the states", "program": "our DFT code", "known_error": "In our tests on eleven compounds of Cr to Ni, VASP's U, which acts on other orbitals than our DFT code's, gave the d states 1 to 9 points more of the valence edge, in one made the lowest empty state another band's, and moved the d states' centre up by up to 0.4 eV and the anion's p down by up to 0.6 in the five where those were compared, while another choice of orbitals often changes a share by 10 to 60% of itself."}, "notes": ["Our DFT code projects the states on free atoms' orbitals, made orthogonal by Löwdin's method, and our own script averages over energy, so counts and shares are approximate.", "A shell's centre is the mean energy of the middle 80% of its filled states, over all its element's atoms, and its marks are the means around their 10% and 90% points. Its count includes its share of the bonds, so a formally empty shell has one too.", "What a shell has below the lowest energy that is counted, as in the 2s bands of N, O and F, is left out, so its count can be short.", "Energies are from the Fermi level, and states are counted down to −12 eV. A shell may have gaps between its marks, so its centre is a mean and needn't be a level. Weight in a distant band can pull a mark far out, and the centre too.", "The U lowers the filled states of the shell that it acts on and raises the empty ones, so these figures depend on its size.", "Densities of states are of both spins, and are converged to about 5%, except beside narrow peaks and in dips. Those at the Fermi level are averaged over about 0.1 eV, so beside a steep edge they take in its tail.", "The rest of the states lies in shells that aren't named, such as most elements' outer s, or in no orbital, as between the atoms. Most metals' empty p shells aren't projected on, so their neighbours' counts and shares take in part of that weight.", "The d shell of Sc is wide enough to take in part of the neighbours' states, so its weight in the filled states and at the Fermi level can be too high.", "These states are calculated without spin–orbit coupling, which would split Ir 5d.", "The remaining notes are on the crystal's structure and ground state.", "The magnetic orders were compared without spin–orbit coupling, which is strong on Ir, and can change which is lowest.", "r²SCAN+U can choose the wrong magnetic order, or give one to a crystal that really has none."], "caution": "The crystal's structure or ground state is in some doubt; see the notes after the results.", "structure": {"cell": {"a": 6.407, "b": 6.72, "c": 6.303}, "sites": [["Co", "2a", 0, 0, 0], ["Sc", "4l", 0, 0.5, 0.2433], ["Ir", "2d", 0, 0, 0.5], ["O", "4g", 0.2845, 0, 0], ["O", "4h", 0.2931, 0, 0.5], ["O", "8n", 0, 0.1867, 0.2738]], "relaxed_in": "r²SCAN+U (U = 2.3 eV on Co)", "starting_structure": "a calculated one from the Alexandria database"}, "values": {"filled_shells": {"Co 3d": {"electrons_per_atom": 6.8, "centre_eV": -5.04, "lower_mark_eV": -7.0, "upper_mark_eV": -1.9}, "Sc 3d": {"electrons_per_atom": 1.1, "centre_eV": -3.31, "lower_mark_eV": -6.4, "upper_mark_eV": -1.4}, "Ir 5d": {"electrons_per_atom": 5.9, "centre_eV": -5.6, "lower_mark_eV": -7.1, "upper_mark_eV": -1.0}, "O 2p": {"electrons_per_atom": 4.9, "centre_eV": -3.06, "lower_mark_eV": -6.3, "upper_mark_eV": -1.1}}, "states_at_the_fermi_level_per_eV_per_atom": 0.26, "mean_states_per_eV_per_atom_in_ranges_from_the_fermi_level": {"−1.5 to 0 eV": 0.51, "−0.3 to 0 eV": 0.24, "0 to 0.3 eV": 0.26, "0 to 1.5 eV": 0.3}, "shares_at_the_fermi_level_percent": {"O 2p": 62, "Ir 5d": 30, "Sc 3d": 4, "Co 3d": 3, "the rest": 2}, "states_at_the_fermi_level_per_eV_per_atom_of_its_element": {"Co 3d": 0.08, "Sc 3d": 0.056, "Ir 5d": 0.95, "O 2p": 0.24}}, "ground_state": {"method": "r²SCAN+U", "program": "our DFT code", "energy_above_hull_meV_per_atom": 95, "magnetic_order": "ferrimagnetic"}, "notes_on_the_results": {"notes": ["Within 1.5 eV of the Fermi level the density of states, per eV and atom and averaged over about 0.1 eV, is highest (1.15) at the lower end of that range. Within 1.5 eV of the Fermi level it is lowest (0.094) at +1.25 eV.", "The remaining notes are on the crystal's structure and ground state.", "The electrons with a U may settle in several states, and this is the lowest that a search found in this cell.", "The crystal comes out as a metal with its U, which suits insulators: a U favours moments, and an order of charges or orbitals that would open a gap can be missed.", "Spin–orbit coupling takes the ground state's density of states at the Fermi level from 0.26 to 0.32 per eV per atom."]}, "run_times": {"this_property": ["Our DFT code, r²SCAN+U single point with density of states (12 atoms, 384 k-points, 2,156-point k-mesh for the density of states, spin-polarised): 53 s on 16 vCPUs (AMD EPYC)."]}}